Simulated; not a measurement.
{"formula": "Ca2NbMoO6", "space_group": "C2/m", "property": "phonon spectrum", "method": {"name": "harmonic phonons by finite displacements in r²SCAN+U", "program": "Our DFT code for the forces and phonopy 4.13 for the interpolation, with our own scripts for the force constants and sums", "known_error": "In our tests of r²SCAN, 11 of 136 crystals with a measured structure had an imaginary mode, and in 7 crystals whose lowest mode was at 20i to 73i cm⁻¹, VASP's lay within 9 cm⁻¹ of it."}, "notes": ["The force constants are from frozen waves at 8 distinct wavevectors, on a superlattice that is at least 11 Å across.", "Its magnetic state has less symmetry than its space group, as has any distortion that comes with it, which can split modes, and where it makes two kinds of one named point, the softer is listed.", "The LO–TO splitting is from Born charges and ε∞ found by perturbation theory in our DFT code with PBEsol+U, on the crystal as relaxed in PBEsol+U, with a U of 4.38 eV on Mo, so the longitudinal modes and the highest frequency are less sure than the rest.", "The zone's boundary is listed only where a wave doubles the cell.", "The dispersion's lines are in the reciprocal axes of the conventional cell, and run from Γ up to the wave that doubles the primitive cell. A point with * is interpolated, which is least sure for the lowest branches, and can make a real mode imaginary. At ζ = 0 the longitudinal modes have their shift for that direction. The moments make some equivalent directions unlike. Each line is only one of those, and its indices don't say which.", "A negative frequency is an imaginary one.", "Wavevectors q are in the reciprocal axes of the conventional cell.", "The remaining notes are on the crystal's structure and ground state.", "A non-collinear magnetic order, of which none was calculated, may be lower.", "The gap in r²SCAN+U may be too narrow, but a U on Mo or W can also open a gap in a crystal that is really a metal.", "r²SCAN+U can choose the wrong magnetic order, or give one to a crystal that really has none."], "caution": "Some of these results are doubtful; see the notes after them.", "values": {"has_imaginary_modes": true, "most_imaginary_frequency_cm-1": -121, "most_imaginary_at": "q = (1, 0, 0)", "highest_frequency_cm-1": 804, "optical_frequencies_at_gamma_cm-1": [97, 108, 121, 189, 201, 220, 228, 231, 241, 262, 268, 290, 308, 324, 327, 331, 346, 370, 399, 410, 438, 509, 543, 583, 611, 643, 792], "frequencies_at_zone_boundary_cm-1": {"q = (1, 0, 0)": [-121, 90, 99, 133, 154, 161, 172, 179, 185, 208, 210, 217, 231, 299, 315, 318, 333, 345, 352, 383, 400, 418, 455, 475, 502, 540, 580, 647, 713, 792], "q = (0, 0, 1/2)": [19, 107, 120, 125, 144, 148, 165, 169, 212, 223, 232, 238, 248, 261, 262, 279, 330, 336, 353, 366, 393, 410, 464, 482, 567, 587, 597, 605, 753, 788], "q = (1, 0, 1/2)": [49, 83, 114, 135, 143, 148, 150, 168, 202, 239, 241, 245, 253, 253, 290, 315, 327, 329, 345, 363, 369, 424, 467, 477, 567, 578, 598, 606, 758, 788], "q = (1/2, 1/2, 0)": [80, 92, 113, 127, 147, 183, 188, 197, 219, 228, 232, 241, 268, 272, 288, 290, 316, 320, 350, 385, 389, 421, 432, 447, 563, 575, 609, 624, 752, 784], "q = (1/2, 1/2, 1/2)": [97, 100, 126, 149, 149, 157, 162, 171, 180, 216, 226, 251, 252, 267, 290, 307, 308, 348, 356, 374, 392, 404, 455, 472, 510, 552, 563, 619, 743, 786]}, "dispersion_cm-1": {"(ζ, 0, 0)": {"ζ = 0": [0, 0, 0, 97, 108, 121, 201, 201, 220, 228, 232, 241, 263, 288, 307, 308, 324, 327, 338, 370, 399, 407, 410, 438, 543, 582, 611, 643, 707, 792], "ζ = 1/2*": [-93, 87, 110, 114, 142, 167, 176, 181, 189, 219, 226, 233, 244, 292, 304, 319, 328, 340, 346, 369, 401, 423, 443, 446, 554, 572, 596, 660, 727, 804], "ζ = 1": [-121, 90, 99, 133, 154, 161, 172, 179, 185, 208, 210, 217, 231, 299, 315, 318, 333, 345, 352, 383, 400, 418, 455, 475, 502, 540, 580, 647, 713, 792]}, "(0, ζ, 0)": {"ζ = 0": [0, 0, 0, 108, 121, 151, 189, 201, 220, 228, 231, 244, 265, 269, 290, 310, 324, 331, 346, 370, 388, 399, 410, 438, 509, 583, 611, 643, 736, 792], "ζ = 1/2*": [81, 89, 124, 133, 140, 156, 170, 182, 211, 215, 256, 261, 266, 281, 283, 298, 316, 317, 327, 385, 386, 415, 445, 447, 501, 590, 595, 615, 741, 774], "ζ = 1": [-121, 90, 99, 133, 154, 161, 172, 179, 185, 208, 210, 217, 231, 299, 315, 318, 333, 345, 352, 383, 400, 418, 455, 475, 502, 540, 580, 647, 713, 792]}, "(0, 0, ζ)": {"ζ = 0": [0, 0, 0, 97, 108, 121, 190, 201, 220, 228, 236, 241, 263, 274, 291, 308, 324, 327, 331, 364, 399, 410, 438, 439, 542, 543, 611, 643, 735, 792], "ζ = 1/4*": [30, 72, 109, 111, 132, 155, 169, 178, 196, 205, 222, 244, 257, 273, 293, 295, 322, 334, 340, 365, 398, 411, 449, 465, 548, 557, 605, 636, 742, 793], "ζ = 1/2": [19, 107, 120, 125, 144, 148, 165, 169, 212, 223, 232, 238, 248, 261, 262, 279, 330, 336, 353, 366, 393, 410, 464, 482, 567, 587, 597, 605, 753, 788]}}, "density_of_states": {"bin_width_cm-1": 50, "percent_of_modes": [1, 4, 12, 12, 12, 10, 11, 9, 5, 5, 3, 7, 4, 0, 2, 4, 0], "percent_imaginary": 0.8}, "mean_frequency_cm-1": null, "zero_point_energy_meV_per_atom": null, "vibrational_entropy_J_per_K_mol_atoms": null, "isochoric_heat_capacity_J_per_K_mol_atoms": null}, "structure": {"cell": {"a": 9.619, "b": 5.617, "c": 5.599, "beta": 125.11}, "sites": [["Ca", "4i", 0.2505, 0, 0.772], ["Nb", "2a", 0, 0, 0], ["Mo", "2d", 0, 0.5, 0.5], ["O", "4i", 0.2403, 0, 0.3474], ["O", "8j", 0.0598, 0.2451, 0.8186]], "relaxed_in": "r²SCAN+U (U = 2.7 eV on Mo)", "starting_structure": "a calculated one from the Alexandria database"}, "ground_state": {"method": "r²SCAN+U", "program": "our DFT code", "energy_above_hull_meV_per_atom": 0, "magnetic_order": "antiferromagnetic"}, "notes_on_the_results": {"notes": ["There are imaginary modes at 1 of the 8 wavevectors that were calculated. The lowest calculated mode is 121i cm⁻¹ at the zone-boundary point q = (1, 0, 0). It has 61% of its kinetic energy on O and 39% on Ca. O moves furthest. So the crystal would distort at 0 K, unless zero-point motion prevents it. Heat can make such a structure stable, which harmonic phonons can't show.", "The optical frequencies at Γ are without the shift of the longitudinal modes, which takes none above the highest.", "The sums over the modes don't count as values, since they need every mode to be real. With every imaginary mode, which is 0.8% of all, taken as a real one of the same size, the sums over the zone give a mean frequency of 334 cm⁻¹, a zero-point energy of 62.1 meV per atom, and at 298 K an entropy of 20.4 and a heat capacity of 19.7 J/(K·mol of atoms). The lowest gap in the spectrum runs from 482 to 501 cm⁻¹.", "The forces are those of its calculated antiferromagnetic order at 0 K."]}, "run_times": {"this_property": ["Our DFT code, r²SCAN+U single point, 151 runs (spin-polarised): from 21 s (20 atoms, 108 k-points) to 1.9 min (40 atoms, 54 k-points) on 16 vCPUs (AMD EPYC), summing to 2.5 h.", "Our DFT code, PBEsol+U single point (20 atoms, 36 k-points, spin-polarised): 21 s on 4 vCPUs (AMD EPYC).", "Our DFT code, PBEsol+U single point (20 atoms, 150 k-points, spin-polarised): 14 s on 16 vCPUs (AMD EPYC).", "Our DFT code, PBEsol+U relaxation (20 atoms, 36 k-points, spin-polarised, 5 steps): 11 s on 16 vCPUs (AMD EPYC).", "Our DFT code, PBEsol+U single point with band energies, 2 runs (20 atoms, 150 k-points, spin-polarised): 26 s (bands at 58 k-points) and 30 s (bands at 147 k-points) on 16 vCPUs (AMD EPYC).", "Our DFT code, PBEsol+U DFPT permittivity and Born charges with their ground state (20 atoms, 64 k-points, further k-points of its own for the field's response, spin-polarised): 55 s on 16 vCPUs (AMD EPYC).", "phonopy, phonon spectrum and thermal properties from given force constants (10 atoms): 6 s on 4 vCPUs (AMD EPYC).", "phonopy, phonon density of states from given force constants (10 atoms): 3 s on 4 vCPUs (AMD EPYC).", "phonopy, phonon dispersion from given force constants (10 atoms): 2 s on 4 vCPUs (AMD EPYC).", "Together these used 41 vCPU-hours."]}}